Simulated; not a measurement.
{"formula": "LaAg2Sn2", "space_group": "C2/m", "property": "relaxed structure and formation energy", "method": {"name": "r²SCAN", "program": "dft", "known_error": "On alloys and other crystals with few anions or none in our tests, it missed measured formation enthalpies by 0.05 eV per atom and volumes by 1.5% on average. Its competing phases and elements may have used any of our builds. Put on one zero, their energies agreed within 0.13 meV per atom in nine of ten, but about one magnetic run in fifty ended in another state."}, "notes": ["The values with spin–orbit coupling rest on a further run, with no atom moved. All the others leave it out.", "The hull is built from a list of measured and predicted phases of these elements, in the same method. Most of those were relaxed by a learned potential and then loosely by DFT, which in a few left the potential's cell as it was.", "In our tests the cohesive energies of 22 transition metals missed by 0.4 eV per atom on average, and a compound carries its elements' errors in proportion.", "The states at the Fermi level are averaged over about 0.1 eV.", "A label such as Ag1 counts that element's sites, in the structure's order.", "The formation energy is relative to double hcp La, fcc Ag and grey Sn.", "r²SCAN puts grey tin, the reference for Sn, about 0.1 eV per atom too far below white tin, the metal (against the real difference in Mehl et al., arXiv:2010.07168). So a metal's formation energy can be about 0.1 eV too high for each Sn atom, as our fit to measured intermetallics also finds, with a wide scatter. That changes its energy above the hull only where elemental Sn is a competing phase."], "values": {"formation_energy_eV_per_atom": -0.443, "energy_above_hull_meV_per_atom": 32, "cohesive_energy_eV_per_atom": 3.68, "band_gap_eV": 0.0, "states_at_fermi_level_per_eV_per_atom": 0.3, "unenhanced_sommerfeld_coefficient_mJ_per_K2_per_mol_of_atoms": 0.71, "density_g_per_cm3": 8.0, "volume_Å3_per_atom": 24.59, "magnetic_order": "none", "formation_energy_with_spin_orbit_eV_per_atom": -0.444, "band_gap_with_spin_orbit_eV": 0.0, "states_at_fermi_level_with_spin_orbit_per_eV_per_atom": 0.3, "dimensions_of_bonding": 3, "is_polar": false, "nearest_neighbours_Å": {"Ag–Sn": 2.79, "Sn–Sn": 2.79, "La–Sn": 3.26}, "neighbours": {"La": "8 Sn at 3.26 to 3.75 Å and 6 Ag at 3.32 to 3.77 Å", "Ag1": "4 Sn (3 at 2.80 and 1 at 3.18 Å), 2 Ag at 2.90 Å and 4 La (1 at 3.32, 2 at 3.54 and 1 at 3.75 Å)", "Ag2": "4 Sn (2 at 2.79, 1 at 2.82 and 1 at 2.97 Å), 3 Ag (2 at 2.90 and 1 at 2.98 Å) and 2 La at 3.77 Å", "Sn1": "5 Ag at 2.79 to 3.18 Å, 2 Sn at 3.31 Å and 3 La (2 at 3.44 and 1 at 3.55 Å)", "Sn2": "1 Sn at 2.79 Å, 3 Ag (2 at 2.80 and 1 at 2.82 Å) and 5 La (1 at 3.26, 2 at 3.33 and 2 at 3.75 Å)"}, "lowest_mixture_of_other_formulas": [{"formula": "La2Ag3Sn6", "space_group": "Cmcm", "share_of_atoms": 0.44, "formation_energy_eV_per_atom": -0.433, "structure_is_by_analogy": true}, {"formula": "La3Ag4Sn4", "space_group": "Immm", "share_of_atoms": 0.44, "formation_energy_eV_per_atom": -0.645, "structure_is_from": "the Materials Project"}, {"formula": "Ag", "share_of_atoms": 0.12}], "energy_above_that_mixture_meV_per_atom": 32}, "structure": {"cell": {"a": 11.775, "b": 4.706, "c": 9.645, "beta": 113.03}, "sites": [["La", "4i", 0.1909, 0, 0.1843], ["Ag", "4i", 0.0712, 0, 0.7626], ["Ag", "4i", 0.438, 0, 0.6082], ["Sn", "4i", 0.1693, 0, 0.5411], ["Sn", "4i", 0.4222, 0, 0.078]], "relaxed_in": "r²SCAN", "before_relaxation": {"source": "a calculated one from the Alexandria database", "space_group": "C2/m", "cell": {"a": 11.488, "b": 4.818, "c": 9.832, "beta": 116.17}, "sites": [["La", "4i", 0.1846, 0, 0.1979], ["Ag", "4i", 0.1024, 0, 0.7916], ["Ag", "4i", 0.45, 0, 0.6156], ["Sn", "4i", 0.1642, 0, 0.5393], ["Sn", "4i", 0.4092, 0, 0.0621]]}}, "notes_on_the_results": {"notes": ["DFT reaches this structure both by itself and after a learned potential has taken the relaxation's first steps. No distortion of lower symmetry was looked for, except any that an order of spins or orbitals brings, so the crystal may be unstable against one.", "Another structure of this formula, one built by analogy with a form of LaAg₂Ge₂, in space group I4/mmm, lies 32 meV per atom below the crystal. That structure has a formation energy of −0.475 eV per atom and 24.6 Å³ per atom, and is listed with 5 atoms in its primitive cell. On its own mesh of k-points, that structure's gap is zero in r²SCAN.", "No lower state came from starting with parallel spins."]}, "run_times": {"relaxation_and_ground_state": ["The learned potential PET-MAD, first guess at the structure, which DFT may not use (10 atoms): 11 s on 4 vCPUs (AMD EPYC).", "r²SCAN single point, 3 runs (10 atoms): from 7 s (144 k-points, light settings) to 11 s (50 k-points, spin-polarised) on 4 vCPUs (AMD EPYC), summing to 29 s.", "r²SCAN single point, 3 runs (10 atoms): from 6 s to 8 s (both of those: 144 k-points, spin-polarised, light settings) on 16 vCPUs, summing to 21 s.", "r²SCAN relaxation, 3 runs (10 atoms): from 6 s (72 k-points, 7 steps) to 28 s (192 k-points, 9 steps) on 16 vCPUs (AMD EPYC), summing to 41 s.", "r²SCAN single point with band energies (10 atoms, 240 k-points, bands at 282 k-points): 17 s on 16 vCPUs (Intel Xeon).", "r²SCAN single point with density of states (10 atoms, 100 k-points, 800-point k-mesh for the density of states): 20 s on 16 vCPUs (Intel Xeon).", "r²SCAN+SOC single point with density of states (10 atoms, 100 k-points, 800-point k-mesh for the density of states): 49 s on 16 vCPUs (Intel Xeon).", "Together these used 42 vCPU-minutes."]}}